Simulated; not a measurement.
{"formula": "Y3Mg3Ir2Zn", "space_group": "P-62m", "property": "plasma frequency and Fermi velocity", "method": {"name": "r²SCAN", "program": "The DFT code and BoltzTraP2 26.3.1", "known_error": "In our tests on 28 metals, its plasma frequencies missed the measured ones by 13% in the median and were mostly too high, most of all in the magnets Fe and FeSn, at 1.7 and 2.6 times the measured."}, "notes": ["BoltzTraP2 interpolated the bands from 252 irreducible k-points. The sums over the Fermi surface are at 300 K, without spin–orbit coupling. The plasma frequency is Drude's, unscreened. All electrons are taken to have one mean free path λ, which isn't calculated. Correlations that make electrons heavier are left out."], "values": {"plasma_frequency_eV": 3.46, "rms_fermi_velocity_1e5_m_per_s": 4.15, "resistivity_times_mean_free_path_1e-16_ohm_m2": 19.7, "lowest_plasma_frequency_eV": 2.66, "highest_plasma_frequency_eV": 4.66, "resistivity_times_mean_free_path_along_best_axis_1e-16_ohm_m2": 11.1, "resistivity_times_mean_free_path_along_worst_axis_1e-16_ohm_m2": 31.9}, "structure": {"cell": {"a": 7.344, "c": 4.041}, "sites": [["Y", "3f", 0.4205, 0, 0], ["Mg", "3g", 0.7508, 0, 0.5], ["Ir", "2d", "1/3", "2/3", 0.5], ["Zn", "1a", 0, 0, 0]], "relaxed_in": "r²SCAN", "starting_structure": "a calculated one from the Open Quantum Materials Database"}, "ground_state": {"method": "r²SCAN", "program": "dft", "energy_above_hull_meV_per_atom": 26, "magnetic_order": "none"}, "notes_on_the_results": {"notes": ["The plasma frequency is 2.66 eV in the ab plane and 4.66 along c, with a root mean square of 3.46. On their own k-mesh, these sums have 0.56 states per eV and atom at the Fermi level.", "The resistivity times λ is 31.9 × 10⁻¹⁶ Ω m² in the ab plane and 11.1 along c, with a harmonic mean of 19.7."]}, "run_times": {"this_property": ["r²SCAN single point with band energies, 2 runs (9 atoms, 270 k-points): 22 s (bands at 56 k-points) and 28 s (bands at 108 k-points) on 4 vCPUs (AMD EPYC).", "r²SCAN single point with band energies, 3 runs (9 atoms, 270 k-points): from 13 s (bands at 252 k-points) to 20 s (bands at 320 k-points) on 16 vCPUs (AMD EPYC), summing to 50 s.", "BoltzTraP2, band interpolation and Boltzmann transport, 3 runs (9 atoms, 6 bands): from 7 s (56 irreducible k-points) to 7 s (252 irreducible k-points) on 4 vCPUs (AMD EPYC), summing to 21 s.", "Together these used 18 vCPU-minutes."]}}